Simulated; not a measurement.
{"formula": "Ac2OTe2", "space_group": "Ibam", "property": "relaxed structure and formation energy", "method": {"name": "r²SCAN+rVV10", "program": "dft", "known_error": "On compounds with a large volume per atom in our tests, it missed measured formation enthalpies by 0.06 eV per atom and volumes by 1.7% on average."}, "notes": ["A learned potential took the relaxation's first steps, and DFT finished it. No distortion of lower symmetry was looked for, except any that an order of spins or orbitals brings, so the crystal may be unstable against one.", "The values with spin–orbit coupling rest on a further run, with no atom moved. All the others leave it out.", "The hull is built from a list of measured and predicted phases of these elements, in the same method. Most of those were relaxed by a learned potential and then loosely by DFT, which in a few left the potential's cell as it was.", "The formation energy is relative to fcc Ac, O₂ molecules and trigonal Te.", "Our list of phases has no other structure of this formula, so none was compared.", "Actinium has no stable isotope, so this crystal is radioactive.", "Without spin–orbit coupling, a narrow gap in r²SCAN+rVV10 of a compound of Sb, Te, Hg or Tl can be too wide as well as too narrow.", "With spin–orbit coupling a gap in r²SCAN+rVV10 is usually too narrow, so it needn't be nearer the real one than the gap without."], "values": {"formation_energy_eV_per_atom": -2.602, "energy_above_hull_meV_per_atom": 21, "cohesive_energy_eV_per_atom": 5.71, "band_gap_eV": 0.93, "gap_is_direct": false, "least_direct_gap_eV": 1.22, "density_g_per_cm3": 7.84, "volume_Å3_per_atom": 30.72, "magnetic_order": "none", "formation_energy_with_spin_orbit_eV_per_atom": -2.593, "band_gap_with_spin_orbit_eV": 0.66, "least_direct_gap_with_spin_orbit_eV": 1.05, "dimensions_of_bonding": 3, "is_polar": false, "nearest_neighbours_Å": {"Ac–O": 2.5, "Ac–Te": 3.39}, "neighbours": {"Ac": "2 O at 2.50 Å (82° apart) and 6 Te at 3.39 to 3.64 Å [distorted AcO₂Te₆ triangular dodecahedron]", "O": "4 Ac at 2.50 Å", "Te": "6 Ac at 3.39 to 3.64 Å"}, "shortest_distances_of_other_pairs_Å": {"Ac–Ac": 3.78}, "lowest_mixture_of_other_formulas": [{"formula": "Ac2Te3", "space_group": "Pnma", "share_of_atoms": 0.5, "formation_energy_eV_per_atom": -1.921, "structure_is_by_analogy": true}, {"formula": "Ac2O2Te", "space_group": "I4/mmm", "share_of_atoms": 0.5, "formation_energy_eV_per_atom": -3.323, "structure_is_by_analogy": true}], "energy_above_that_mixture_meV_per_atom": 21}, "structure": {"cell": {"a": 6.995, "b": 13.446, "c": 6.533}, "sites": [["Ac", "8j", 0.1889, 0.1006, 0], ["O", "4a", 0, 0, 0.25], ["Te", "8j", 0.1757, 0.3525, 0]], "relaxed_in": "r²SCAN+rVV10", "before_relaxation": {"source": "a calculated one from the Alexandria database", "space_group": "Ibam", "cell": {"a": 7.07, "b": 13.476, "c": 6.555}, "sites": [["Ac", "8j", 0.1891, 0.1002, 0], ["O", "4a", 0, 0, 0.25], ["Te", "8j", 0.1736, 0.3526, 0]]}}, "notes_on_the_results": {"notes": ["Through its 2 O and 6 Te, Ac shares faces with 5 Ac, edges with 7 Ac, and corners with 6 Ac.", "No moments survive from a start with parallel spins.", "The band gap is indirect, from Γ to the zone-boundary point k = (0, 1, 0). The least direct gap lies at the zone-boundary point k = (0, 1, 0). Here k is in the reciprocal axes of the conventional cell."]}, "run_times": {"relaxation_and_ground_state": ["The learned potential PET-MAD, first guess at the structure, which DFT may not use (10 atoms): 13 s on 4 vCPUs (Intel Xeon).", "r²SCAN+rVV10 single point, 3 runs (10 atoms): from 16 s (48 k-points) to 34 s (32 k-points, spin-polarised) on 4 vCPUs (AMD EPYC), summing to 71 s.", "r²SCAN+rVV10 relaxation (10 atoms, 72 k-points, 6 steps): 33 s on 16 vCPUs (AMD EPYC).", "r²SCAN+rVV10 single point with band energies (10 atoms, 75 k-points, bands at 96 k-points): 26 s on 16 vCPUs (Intel Xeon).", "r²SCAN+rVV10 single point with band energies (10 atoms, 75 k-points, bands at 8 k-points): 19 s on 4 vCPUs (AMD EPYC).", "r²SCAN+rVV10+SOC single point with band energies, 2 runs (10 atoms, 48 k-points): 45 s (bands at 9 k-points) and 3.2 min (with a search for the band edges over many further k-points) on 16 vCPUs (AMD EPYC).", "Together these used 87 vCPU-minutes."]}}